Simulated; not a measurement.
{"formula": "BiSb7Te12", "space_group": "C2/m", "property": "point defect", "of": {"defect": "Sn on Sb's site", "site": ["Sb", "8j", 0.146, 0.375, 0.1919]}, "method": {"name": "DD-RSH-CAM supercell at one k-point, with the atoms held where r²SCAN+rVV10 left them after a search in PBEsol, and corrected for its size", "program": "VASP 6.6.1, with our DFT code for the band gap and the permittivities, and pydefect 0.10.1 for the correction", "known_error": "Seventeen donors' levels were 0.19 eV from measured ones on average, but the six deeper than 0.1 eV were 0.4 off and the worst 1.7."}, "notes": ["Those differ slightly, which adds to the error of any difference between the runs, and can by itself fail a check.", "Only the nearest neighbours are listed, so longer bonds may be left out.", "A shallow level's depth isn't the hybrid's own, since the model takes its mass and permittivity from the study in r²SCAN.", "The remaining notes are on the crystal's structure and ground state.", "The ground state's band edges weren't searched for again with spin–orbit coupling, so its gap with that may be too wide. The ground state's two gaps alone don't show whether spin–orbit coupling has inverted the bands.", "Without spin–orbit coupling, the gap in r²SCAN+rVV10 of a compound of Pb, Bi or Po can be far wider than the real one, as it is in PbTe and Bi₂Te₃.", "With spin–orbit coupling a gap in r²SCAN+rVV10 is usually too narrow, unless the bands are inverted, so it needn't be nearer the real one than the gap without."], "caution": "Some of these results are doubtful; see the notes after them.", "structure": {"cell": {"a": 14.898, "b": 17.192, "c": 11.474, "beta": 115.62}, "sites": [["Bi", "4i", 0.1035, 0, 0.8066], ["Sb", "4i", 0.3949, 0, 0.1879], ["Sb", "8j", 0.1004, 0.2498, 0.8055], ["Sb", "8j", 0.146, 0.375, 0.1919], ["Sb", "8j", 0.1477, 0.1257, 0.1908], ["Te", "2a", 0, 0, 0], ["Te", "2b", 0, 0.5, 0], ["Te", "4g", 0, 0.2499, 0], ["Te", "4i", 0.2198, 0, 0.6411], ["Te", "4i", 0.2852, 0, 0.3531], ["Te", "8j", 0.0341, 0.3754, 0.3547], ["Te", "8j", 0.0393, 0.1284, 0.3591], ["Te", "8j", 0.215, 0.2503, 0.6455], ["Te", "8j", 0.2491, 0.3741, -0.0004]], "relaxed_in": "r²SCAN+rVV10", "starting_structure": "an ordered model of a disordered alloy, made by putting other elements into a structure from the Materials Project or the Crystallography Open Database and relaxing it with the learned potential PET-OMat"}, "values": {"host_band_gap_eV": 0.33, "stable_charges": [0, -1], "transition_levels": [{"charges": "0/-1", "above_valence_band_eV": 0.0, "below_conduction_band_eV": 0.33, "kind": "shallow acceptor"}]}, "ground_state": {"method": "r²SCAN+rVV10", "program": "our DFT code", "energy_above_hull_meV_per_atom": 0, "magnetic_order": "none"}, "notes_on_the_results": {"notes": ["Charges from +1 to −1 were calculated, in a supercell of 80 atoms whose images lie 13.7 Å apart. There, at one mean-value k-point, away from Γ, VASP relaxed ten defect structures with PBEsol, and then, with r²SCAN+rVV10, the best at each charge that the defect held. A relaxation stops, often at its first step in the second functional, once it is predicted to gain under 4 meV more in the first or 8 meV in the second, and that gain is counted. One that runs out of steps may have up to 50 meV left. The size correction (after Kumagai and Oba) uses a static permittivity of 24 to over 200 by axis, from our DFT code's perturbation theory with r²SCAN. That functional gives this crystal a direct gap of only 0.34 eV, so the permittivity is a rough one, from a coarse k-mesh that avoids the points of high symmetry. Of three sites it is on the one that is lowest at a charge of −1, by 0.01 and 0.02 eV in PBEsol. Its other charges were started only there, and on another site its levels may differ. Of the four sites that Sb has, only three were calculated.", "VASP then ran DD-RSH-CAM on two of the defect's structures and on the perfect cell, with the atoms held. Those are the states that were stable in r²SCAN or might become so, and the hybrid hasn't tested any other charge. The valence-band top is the perfect cell's highest level, moved by r²SCAN's step from its k-point to the true top, and the gap of 0.3 eV is DD-RSH-CAM's by our DFT code. These values leave out spin–orbit coupling, which narrows the ground state's gap by 0.14 eV. DD-RSH-CAM's share of exact exchange falls from 100% at short range to 3% at long range, which is the inverse of the crystal's electronic permittivity, and is half way between at 0.4 Å.", "As the Fermi level rises through the gap, the defect's charge goes from 0 to −1. (0/−1) is shallow: no deeper state of its hole was found, and a hydrogen-like model with a calculated band mass of 0.14 free-electron masses binds it by under 0.01 eV. No positive state was found to be stable in the gap.", "Counting from the valence-band top, the study from r²SCAN+rVV10's energies, in HSE06's gap of 0.5 eV, has (0/−1) shallow, under 0.01 eV from the valence-band top by a hydrogen-like model.", "At a charge of −1, it has 6 Te at 3.04 to 3.23 Å, where Sb had 6 Te at 2.99 to 3.19 Å.", "In DD-RSH-CAM some of the charge is in a band at a charge of 0, so that state is left out.", "These further numbers aren't settled. A state at a charge of 0 isn't counted, since some of the charge is in a band. If it is counted, then by DD-RSH-CAM's own states, at 0 and −1, (0/−1) lies 0.13 eV inside the valence band. The energy of so spread a hole depends on the cell. At its one k-point, the perfect crystal's highest filled level lies 0.22 eV below the valence-band top, and the hole gains up to 0.04 eV by exchange with itself."]}, "run_times": {"this_property": ["Our DFT code, r²SCAN DFPT permittivity and Born charges with their ground state (40 atoms, 36 k-points, further k-points of its own for the field's response): 40 min on 16 vCPUs (AMD EPYC).", "Our DFT code, RPA@r²SCAN dielectric matrix at one q-point with its ground state (40 atoms, 1 k-point, 5,527 empty bands, 100 eV screening cutoff): 25 min on 16 vCPUs (AMD EPYC).", "Our DFT code, DD-RSH-CAM single point (40 atoms, 4 k-points): 5.2 min on 32 vCPUs (AMD EPYC).", "Our DFT code, DD-RSH-CAM's screened stand-in single point with band energies (40 atoms, 4 k-points, bands at 5 k-points): 15 min on 32 vCPUs (AMD EPYC).", "Our DFT code, r²SCAN single point (40 atoms, 8 k-points): 31 s on 4 vCPUs (Intel Xeon).", "Our DFT code, r²SCAN single point (40 atoms, 36 k-points): 30 s on 16 vCPUs (AMD EPYC).", "Our DFT code, r²SCAN single point with band energies, 4 runs (40 atoms, 3×3×3 k-mesh): from 37 s (bands at 30 k-points) to 77 s (bands at 59 k-points) on 16 vCPUs (AMD EPYC), summing to 3.2 min.", "Our DFT code, r²SCAN single point with band energies (40 atoms, 18 k-points, bands at 4 k-points): 75 s on 4 vCPUs (Intel Xeon 6975P-C).", "Our DFT code, HSE06 single point with band energies (40 atoms, 4 k-points, bands at 5 k-points): 10 min on 32 vCPUs (AMD EPYC).", "Our DFT code, r²SCAN DFPT permittivity and Born charges with their ground state (40 atoms, 9 k-points): 3.4 min on one H100 GPU.", "Our DFT code, r²SCAN DFPT Γ-point phonons with their ground state (40 atoms, 9 k-points): 11 s on one H100 GPU.", "pydefect, finite-size charge corrections, 10 runs: 2 to 4 s each on 4 vCPUs (AMD EPYC), summing to 31 s.", "Its runs, timed or not, include those on the perfect crystal, and the semilocal search for the defect's structures."]}}